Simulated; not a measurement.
{"formula": "SrMg2S3", "space_group": "P-3m1", "property": "point defect", "of": {"defect": "interstitial H"}, "method": {"name": "HSE06 supercell at one k-point, with the atoms held where r²SCAN left them after a search in PBEsol, and corrected for its size", "program": "VASP 6.6.1, with our DFT code for the band gap and the permittivities, and pydefect 0.10.1 for the correction", "known_error": "Hydrogen's levels were 0.09 eV from measured ones on average in eight semiconductors, though in wide gaps it came out deep where a shallow state is also seen."}, "notes": ["Charges from +1 to −1 were calculated, in a supercell of 54 atoms whose images lie 11.6 Å apart. There, at one mean-value k-point, away from Γ, VASP relaxed twelve defect structures with PBEsol, and then, with r²SCAN, the best at each charge that the defect held. A relaxation stops, often at its first step in the second functional, once it is predicted to gain under 4 meV more in the first or 8 meV in the second, and that gain is counted. One that runs out of steps may have up to 50 meV left. The size correction (after Kumagai and Oba) uses a static permittivity of 13.7 to 15.2 by axis.", "Only its likeliest places were calculated, so a lower one may have been missed. Only the nearest neighbours are listed, so longer bonds may be left out.", "The remaining notes are on the crystal's structure and ground state.", "The gap in r²SCAN is typically 20 to 30% too narrow, by our tests."], "caution": "Some of these results are doubtful; see the notes after them.", "structure": {"cell": {"a": 3.875, "c": 9.542}, "sites": [["Sr", "1a", 0, 0, 0], ["Mg", "2d", "1/3", "2/3", 0.3461], ["S", "1b", 0, 0, 0.5], ["S", "2d", "1/3", "2/3", 0.8029]], "relaxed_in": "r²SCAN", "starting_structure": "a calculated one from the Open Quantum Materials Database"}, "values": {"host_band_gap_eV": 3.54, "stable_charges": [1, -1], "transition_levels": [{"charges": "+1/-1", "above_valence_band_eV": 2.1, "below_conduction_band_eV": 1.44}]}, "ground_state": {"method": "r²SCAN", "program": "our DFT code", "energy_above_hull_meV_per_atom": 76, "magnetic_order": "none"}, "notes_on_the_results": {"notes": ["VASP then ran HSE06 on three of the defect's structures and on the perfect cell, with the atoms held. Those are the states that were stable in r²SCAN or might become so, and the hybrid hasn't tested any other charge. The valence-band top is the perfect cell's highest level, moved by r²SCAN's step from its k-point to the true top, and the gap of 3.5 eV is HSE06's by our DFT code.", "As the Fermi level rises through the gap, the defect's charge goes from +1 to −1. (+1/−1) lies 2.10 eV above the valence-band top and 1.44 eV below the conduction-band bottom. It takes more than one electron at once (negative U), and there the charge 0 lies 0.95 eV higher.", "Counting from the valence-band top, the study from r²SCAN's energies, in the same gap, has (+1/−1) at 2.08 eV.", "At a charge of +1, it has 1 S at 1.37 Å. At a charge of −1, it has 3 Sr at 2.23 Å, 1 Mg at 2.33 Å and 3 S at 2.69 Å.", "HSE06 often makes so wide a gap too narrow, by a few tenths of an eV or, in the widest, by over 2 eV, so levels may lie further from one edge or both than is given, and one just inside the true gap may be missed."]}, "run_times": {"this_property": ["Our DFT code, r²SCAN single point (6 atoms, 72 k-points): 7 s on 4 vCPUs (Intel Xeon).", "Our DFT code, HSE06 single point with band energies (6 atoms, 50 k-points, bands at 2 k-points): 9 s on 16 vCPUs (AMD EPYC).", "Our DFT code, r²SCAN single point with band energies (6 atoms, 144 k-points, bands at 4 k-points): 8 s on 4 vCPUs (Intel Xeon).", "Our DFT code, r²SCAN DFPT Γ-point phonons, permittivity and Born charges with their ground state (6 atoms, 72 k-points, further k-points of its own for the field's response): 21 s on 4 vCPUs (Intel Xeon).", "pydefect, finite-size charge corrections, 14 runs: 2 to 3 s each on 4 vCPUs (AMD EPYC), summing to 34 s.", "Its runs, timed or not, include those on the perfect crystal, and the semilocal search for the defect's structures."]}}